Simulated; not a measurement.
{"formula": "WB2", "space_group": "P6_3/mmc", "property": "surface energy and work function", "of": {"face": "(0 0 0 1)", "terminations": ["W, with B at 1.62 Å beneath it as cut", "B, with B at 0.63 Å beneath it as cut"]}, "method": {"name": "r²SCAN on a slab", "program": "dft", "known_error": "In our r²SCAN tests, work functions were 0.2 eV too low on average and up to 0.7 (37 faces of 16 crystals), and five elements' mean surface energies within 21% of measurement; compounds' are untested."}, "notes": ["The surface stress is rough: in our test on one face of a metal, it went from 0.8 to 1.9 N/m with the mesh and the thickness.", "The cut breaks 54.0 W–B (2.24 to 2.34 Å) bonds per nm², for the two new faces together.", "The slab's two sides differ, so its energy and stress are their means, and any pair of numbers is in the order of the terminations.", "The slab is bare and stoichiometric. A learned potential (PET-OMat) chose its cut and starting positions, from which r²SCAN relaxed it, with its middle held. A reconstruction may have been missed, and no other thickness was tried.", "The values leave out spin–orbit coupling.", "The remaining notes are on the crystal's structure and ground state.", "A crystal with this formula and space group has been made, but this one began from another, predicted structure, and needn't have the same arrangement of atoms."], "structure": {"cell": {"a": 2.924, "c": 7.721}, "sites": [["W", "2c", "1/3", "2/3", 0.25], ["B", "4f", "1/3", "2/3", 0.5406]], "relaxed_in": "r²SCAN", "starting_structure": "a calculated one from the Open Quantum Materials Database", "slab": {"atoms": 12, "thickness_A": 15.4, "surface_cell": {"a": 2.92, "b": 2.92, "gamma": 120.0}}}, "values": {"mean_surface_energy_J_per_m2": 4.26, "work_function_eV": [5.06, 5.06], "mean_tensile_surface_stress_averaged_over_directions_N_per_m": 3.4, "outer_atoms_move_out_from_slab_middle_A": [{"W": -0.08}, {"B": -0.14}]}, "ground_state": {"method": "r²SCAN", "program": "dft", "energy_above_hull_meV_per_atom": 0, "magnetic_order": "none"}, "notes_on_the_results": {"notes": ["The remaining notes are on the crystal's structure and ground state.", "Another structure of this formula, a measured one (COD 1510852) in space group P6_3/mmc too but with its atoms arranged differently, lies 34 meV per atom above the crystal."]}, "run_times": {"this_property": ["The learned potential PET-OMat, first guess at the structure, which DFT may not use (6 atoms): 8 s on 4 vCPUs (AMD EPYC).", "The learned potential PET-OMat, screening and relaxations of candidate slabs, 3 runs (at most 112 atoms): from 27 s (1 face) to 3.2 min (14 faces) on 16 vCPUs, summing to 6.7 min.", "r²SCAN relaxation in a fixed cell, 3 runs (cell with vacuum): from 10 s (12 atoms, 169 k-points, 5 steps) to 41 s (30 atoms, 65 k-points, 7 steps) on 16 vCPUs (Intel Xeon), summing to 71 s.", "r²SCAN single point, 2 runs (30 atoms, 133 k-points, cell with vacuum): 27 to 34 s each on 16 vCPUs (Intel Xeon).", "r²SCAN single point, 4 runs: from 10 s (6 atoms, 3,249 k-points) to 77 s (6 atoms, 3,591 k-points) on 4 vCPUs (Intel Xeon), summing to 2.4 min.", "Together these used 2.5 vCPU-hours.", "These runs were for 3 cuts of its faces together."]}}